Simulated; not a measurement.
{"formula": "Na2Ce2US6", "space_group": "C2/m", "property": "orbital make-up of the electronic states", "method": {"name": "r²SCAN+rVV10, with Löwdin's projections of the states", "program": "our DFT code", "known_error": "In our tests on 61 crystals, our DFT code and VASP agreed within 0.05 eV on a centre and 1 point on a share nine times in ten, but another choice of orbitals often changes a share by 10 to 60% of itself, and typically moves a centre by 0.1 eV, or by 0.3 for an early metal's d and 0.7 for a metal's p."}, "notes": ["Our DFT code projects the states on free atoms' orbitals, made orthogonal by Löwdin's method, and our own script averages over energy, so counts and shares are approximate.", "A shell's centre is the mean energy of the middle 80% of its filled states, over all its element's atoms, and its marks are the means around their 10% and 90% points. Its count includes its share of the bonds, so a formally empty shell has one too.", "In reality the 5f states of U are much changed by spin–orbit coupling and by correlation, which are left out, so their figures are only a rough guide.", "The shares of the highest filled and the lowest empty state are means over any states that are degenerate with them. Those within 0.3 eV can differ, since a flatter band nearby can outweigh that state.", "The rest of the states lies in shells that aren't named, such as most elements' outer s, or in no orbital, as between the atoms. Most metals' empty p shells aren't projected on, so their neighbours' counts and shares take in part of that weight.", "The d shells of Ce and U are wide enough to take in part of the neighbours' states, so their weight in the filled states can be too high.", "These states are calculated without spin–orbit coupling, which would split Ce 4f.", "The remaining notes are on the crystal's structure and ground state.", "r²SCAN leaves the 4f electron of trivalent Ce at the Fermi level, which can make an insulator a metal. A partly filled 4f shell has several states in r²SCAN, and a calculation can end in one that is up to 0.1 eV per atom above the lowest.", "A partly filled 5f shell has several states in r²SCAN, and a calculation can end in one that is up to 0.1 eV per atom above the lowest, with another gap and another ranking of the magnetic orders.", "The ground state's moments on uranium are the spins alone, without the orbital moments that spin–orbit coupling brings. The real moments on uranium, and their order, may be quite different, or they may vanish.", "r²SCAN puts the filled 5f levels of uranium too high and the empty ones too low, so the real gap may be much wider than r²SCAN's.", "r²SCAN+rVV10 can choose the wrong magnetic order, or give one to a crystal that really has none."], "caution": "The crystal's structure or ground state is in some doubt; see the notes after the results.", "values": {"filled_shells": {"Ce 5d": {"electrons_per_atom": 1.7, "centre_eV": null, "lower_mark_eV": null, "upper_mark_eV": -2.7}, "Ce 4f": {"electrons_per_atom": 1.2, "centre_eV": -0.36, "lower_mark_eV": -2.6, "upper_mark_eV": 0.0}, "U 6d": {"electrons_per_atom": 2.3, "centre_eV": null, "lower_mark_eV": null, "upper_mark_eV": -3.0}, "U 5f": {"electrons_per_atom": 2.8, "centre_eV": -1.33, "lower_mark_eV": -3.0, "upper_mark_eV": -0.6}, "S 3p": {"electrons_per_atom": 4.7, "centre_eV": -3.21, "lower_mark_eV": -4.3, "upper_mark_eV": -2.3}}, "shares_within_0.3_eV_of_the_valence_band_top_percent": {"Ce 4f": 96, "U 5f": 2, "Ce 5d": 1, "S 3p": 1}, "shares_within_0.3_eV_of_the_conduction_band_bottom_percent": {"U 5f": 70, "Ce 4f": 12, "Ce 5d": 8, "S 3p": 7, "the rest": 3}, "shares_of_the_highest_filled_state_percent": {"Ce 4f": 100}, "shares_of_the_lowest_empty_state_percent": {"U 5f": 67, "Ce 4f": 15, "S 3p": 7, "Ce 5d": 7, "the rest": 2}, "other_spins_edge_below_the_valence_band_top_eV": 2.06, "other_spins_edge_above_the_conduction_band_bottom_eV": 0.8, "top_and_bottom_have_opposite_spins": false}, "structure": {"cell": {"a": 7.195, "b": 12.361, "c": 6.879, "beta": 110.19}, "sites": [["Na", "4g", 0, 0.1695, 0], ["Ce", "4h", 0, 0.335, 0.5], ["U", "2c", 0, 0, 0.5], ["S", "4i", 0.2368, 0, 0.2706], ["S", "8j", 0.2337, 0.1637, 0.7287]], "relaxed_in": "r²SCAN+rVV10", "starting_structure": "a calculated one from the Alexandria database"}, "ground_state": {"method": "r²SCAN+rVV10", "program": "our DFT code", "energy_above_hull_meV_per_atom": null, "magnetic_order": "ferromagnetic", "kind_of_order_is_decided_in_this_method": false}, "notes_on_the_results": {"notes": ["Part of Ce 5d lies far down, among the s bands, which pull its lower mark down to −12.7 eV, and can pull its centre too, which comes out at −4.49 eV, so neither is given as a value.", "Part of U 6d lies far down, among the s bands, which pull its lower mark down to −13.0 eV, and can pull its centre too, which comes out at −5.17 eV, so neither is given as a value.", "Energies are from the valence-band top, and states are counted down to −12 eV, or −17 for Ce 5d, U 6d and S 3p. A shell may have gaps between its marks, so its centre is a mean and needn't be a level. Weight in a distant band can pull a mark far out, and the centre too.", "The remaining notes are on the crystal's structure and ground state.", "The magnetic order is undecided, since the lowest states are too close to rank with confidence.", "An order of the f orbitals strains the crystal by up to 0.2%, which is averaged out in the structure that is given.", "The f electrons can settle in several states here, and a plain start needn't reach the lowest. So after a first relaxation and search of the magnetic orders, our DFT code searched for it, on coarse settings and with no symmetry imposed. The r²SCAN+rVV10 structure and order were then found again, starting from that search's orbitals, which have less symmetry than the structure that is given, as the final ones may. A lower state may still exist, as in a larger cell. The crystal isn't compared with competing phases, since their orbitals weren't searched in that way. The ground state wasn't run with spin–orbit coupling."]}, "run_times": {"this_property": ["Our DFT code, r²SCAN+rVV10 single point with density of states (11 atoms, 5×5×5 k-mesh, 900-point k-mesh for the density of states, spin-polarised): 2.4 min on 16 vCPUs (Intel Xeon)."]}}